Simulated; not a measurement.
{"formula": "Li3Ge3P7", "space_group": "P2_1/m", "property": "relaxed structure and formation energy", "method": {"name": "r²SCAN", "program": "dft", "known_error": "On compounds other than oxides and halides in our tests, it missed measured formation enthalpies by 0.06 eV per atom and volumes by 1.6% on average. Its competing phases and elements may have used any of our builds. Put on one zero, their energies agreed within 0.13 meV per atom in nine of ten, but about one magnetic run in fifty ended in another state."}, "notes": ["A learned potential took the relaxation's first steps, and DFT finished it. No distortion of lower symmetry was looked for, except any that an order of spins or orbitals brings, so the crystal may be unstable against one.", "The hull is built from a list of measured and predicted phases of these elements, in the same method. Most of those were relaxed by a learned potential and then loosely by DFT, which in a few left the potential's cell as it was.", "A label such as Li1 counts that element's sites, in the structure's order.", "The formation energy is relative to bcc Li, diamond Ge and black P (measured enthalpies usually start from red P or else from white P, which lies higher).", "Our list of phases has no other structure of this formula, so none was compared."], "structure": {"cell": {"a": 6.51, "b": 7.405, "c": 10.884, "beta": 102.95}, "sites": [["Li", "2e", 0.1141, 0.25, 0.4767], ["Li", "2e", 0.6647, 0.25, 0.5657], ["Li", "2e", 0.7822, 0.25, 0.8428], ["Ge", "2e", 0.2457, 0.25, 0.2341], ["Ge", "4f", 0.2395, 0.0004, 0.7592], ["P", "2e", 0.1865, 0.25, 0.0132], ["P", "2e", 0.383, 0.25, 0.6839], ["P", "2e", 0.6118, 0.25, 0.3247], ["P", "4f", 0.1194, 0.505, 0.3112], ["P", "4f", 0.3259, 0.5131, 0.9819]], "relaxed_in": "r²SCAN", "before_relaxation": {"source": "a guess, made by putting other elements into another crystal's structure, and relaxing or resizing it with learned potentials", "space_group": "P2_1/m", "cell": {"a": 6.514, "b": 7.408, "c": 10.88, "beta": 103.04}, "sites": [["Li", "2e", 0.1058, 0.25, 0.4764], ["Li", "2e", 0.66, 0.25, 0.5656], ["Li", "2e", 0.7788, 0.25, 0.8417], ["Ge", "2e", 0.251, 0.25, 0.2368], ["Ge", "4f", 0.236, 0.0006, 0.7598], ["P", "2e", 0.1881, 0.25, 0.0149], ["P", "2e", 0.3769, 0.25, 0.6838], ["P", "2e", 0.6176, 0.25, 0.325], ["P", "4f", 0.1226, 0.505, 0.3123], ["P", "4f", 0.327, 0.5139, 0.983]]}}, "values": {"formation_energy_eV_per_atom": -0.329, "energy_above_hull_meV_per_atom": 6, "cohesive_energy_eV_per_atom": 3.41, "band_gap_eV": 0.87, "gap_is_direct": false, "least_direct_gap_eV": 1.01, "density_g_per_cm3": 2.96, "volume_Å3_per_atom": 19.67, "magnetic_order": "none", "dimensions_of_bonding": 3, "is_polar": false, "nearest_neighbours_Å": {"P–P": 2.21, "Ge–P": 2.29, "Li–P": 2.46}, "neighbours": {"Li1": "3 P (1 at 2.53 and 2 at 2.62 Å) [LiP₃, with angles of 92 and 120°]", "Li2": "4 P (1 at 2.46, 2 at 2.49 and 1 at 2.57 Å) [LiP₄, with angles of 93, 97, 119 and 126°]", "Li3": "6 P at 2.64 to 2.86 Å [LiP₆ octahedron, angles 78 to 98°]", "Ge1 and Ge2": "4 P at 2.29 to 2.37 Å [GeP₄ tetrahedron, angles 105 to 113°]", "P1 and P5": "2 P at 2.21 to 2.22 Å, 1 Ge at 2.35 to 2.36 Å and 1 Li at 2.80 to 2.86 Å", "P2 and P4": "2 Ge at 2.29 to 2.30 Å and 3 Li at 2.46 to 2.78 Å", "P3": "3 Ge at 2.37 Å and 1 Li at 2.57 Å"}, "shortest_distances_of_other_pairs_Å": {"Li–Li": 2.94, "Li–Ge": 2.95, "Ge–Ge": 3.68}, "lowest_mixture_of_other_formulas": [{"formula": "LiP2", "space_group": "P2_1/c", "share_of_atoms": 0.554, "formation_energy_eV_per_atom": -0.474, "structure_is_by_analogy": true}, {"formula": "Ge", "share_of_atoms": 0.231}, {"formula": "Li3P11", "space_group": "Cm", "share_of_atoms": 0.215, "formation_energy_eV_per_atom": -0.334, "structure_is_from": "OQMD"}], "energy_above_that_mixture_meV_per_atom": 6}, "notes_on_the_results": {"notes": ["Through its 3 P, Li1 shares an edge with 1 Ge, and corners with 6 Li (Li–P–Li 89 to 167°) and 4 Ge. Through its 4 P, Li2 shares a face with 1 Li, and corners with 3 Li (Li–P–Li 89 to 104°) and 9 Ge. Through its 6 P, Li3 shares a face with 1 Li, and corners with 3 Li (Li–P–Li 157 to 167°) and 9 Ge. Through its 4 P, Ge1 shares an edge with 1 Li, and corners with 6 Li and 4 Ge (Ge–P–Ge 107°). Through its 4 P, Ge2 shares corners with 8 Li and 4 Ge (Ge–P–Ge 103 to 107°).", "The relaxed crystal is itself among the listed phases, one built by analogy with a form of Li₃Si₃P₇.", "No moments survive from a start with parallel spins.", "The band gap is indirect, from the zone-boundary point k = (0, 0, 0.5) to the zone-boundary point k = (0.5, 0, −0.5). The least direct gap lies at the zone-boundary point k = (0.5, 0, −0.5). Here k is in the reciprocal axes of the conventional cell.", "At its size, the gap in r²SCAN is typically 20 to 40% too narrow, by our tests, and can be under half the real one."]}, "run_times": {"relaxation_and_ground_state": ["The learned potential PET-MAD, first guess at the structure, which DFT may not use (26 atoms): 12 s on 4 vCPUs (Intel Xeon).", "r²SCAN single point, 2 runs (26 atoms): 5 s (24 k-points, spin-polarised) and 19 s (80 k-points) on 16 vCPUs.", "r²SCAN relaxation (26 atoms, 40 k-points, 7 steps): 9 s on 16 vCPUs (AMD EPYC).", "r²SCAN single point with band energies, 3 runs (26 atoms, 60 k-points): from 14 s (bands at 22 k-points) to 19 s (bands at 96 k-points) on 16 vCPUs, summing to 48 s.", "Together these used 22 vCPU-minutes."]}}